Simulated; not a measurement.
{"formula": "TaCo3Ga2", "space_group": "P-3m1", "property": "Bader charges", "method": {"name": "r²SCAN, with Bader's analysis of the density", "program": "our DFT code", "known_error": "In our tests on over 100 crystals, our DFT code's and VASP's mean charges of an element differed by 0.01 e in the median, and by about 0.3 e at most, in perchlorates, where our DFT code's match a calculation with all the electrons."}, "notes": ["Sites are numbered by element in the order of the structure's list, and are given only where an element's atoms differ by 0.05 e or more.", "A Bader charge is not an oxidation state: in a salt it's usually smaller, and in an alloy it also counts how the atoms share the space.", "Our own script averages the atoms' charges, and gives any maximum of the density on a bond between two like atoms of a non-metal or metalloid to those atoms.", "Electrons between the atoms, as in an electride, count as an atom's unless the density has a maximum there.", "The values leave out spin–orbit coupling.", "The remaining notes are on the crystal's structure and ground state.", "r²SCAN puts the magnetic metals Cr, Fe and Co too low in energy beside many of their compounds, so one that has been made can seem unstable, most of all where that element is among its competing phases.", "r²SCAN can give a metal moments that are too large, or that the real one lacks, and can choose the wrong order."], "structure": {"cell": {"a": 4.126, "c": 5.093}, "sites": [["Ta", "1a", 0, 0, 0], ["Co", "1b", 0, 0, 0.5], ["Co", "2d", "1/3", "2/3", 0.1654], ["Ga", "2d", "1/3", "2/3", 0.6655]], "relaxed_in": "r²SCAN", "starting_structure": "a calculated one from the Alexandria database"}, "values": {"mean_charges_e": {"Ta": 1.14, "Co": -0.51, "Ga": 0.2}, "charges_of_unlike_sites_e": {"Co1": -0.46, "Co2": -0.54}, "mean_basin_volumes_Å3": {"Ta": 13.1, "Co": 12.6, "Ga": 12.2}}, "ground_state": {"method": "r²SCAN", "program": "our DFT code", "energy_above_hull_meV_per_atom": 34, "magnetic_order": "ferromagnetic"}, "run_times": {"this_property": ["Our DFT code, r²SCAN single point with Bader charges (6 atoms, 1,152 k-points, spin-polarised): 64 s on 4 vCPUs (AMD EPYC)."]}}